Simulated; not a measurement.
{"formula": "Sr(SCN)2", "space_group": "C2/c", "property": "point defect", "of": {"defect": "Cl on S's site"}, "method": {"name": "HSE06 supercell at one k-point, with the atoms held where r²SCAN left them after a search in PBEsol, and corrected for its size", "program": "VASP 6.6.1, with our DFT code for the band gap and the permittivities, and pydefect 0.10.1 for the correction"}, "notes": ["Charges from +1 to −1 were calculated, in a supercell of 56 atoms whose images lie 10.5 Å apart. There, at one mean-value k-point, away from Γ, VASP relaxed eleven defect structures with PBEsol, and then, with r²SCAN, the best at each charge that the defect held. A relaxation stops, often at its first step in the second functional, once it is predicted to gain under 4 meV more in the first or 8 meV in the second, and that gain is counted. One that runs out of steps may have up to 50 meV left. The size correction (after Kumagai and Oba) uses a static permittivity of 5.4 to 6.9 by axis.", "Only the nearest neighbours are listed, so longer bonds may be left out.", "The remaining notes are on the crystal's structure and ground state.", "The gap in r²SCAN is typically 20 to 30% too narrow, by our tests."], "caution": "Some of these results are doubtful; see the notes after them.", "values": {"host_band_gap_eV": 5.01, "stable_charges": [1, -1], "transition_levels": [{"charges": "+1/-1", "above_valence_band_eV": 1.66, "below_conduction_band_eV": 3.35}]}, "structure": {"cell": {"a": 10.012, "b": 6.613, "c": 8.127, "beta": 90.42}, "sites": [["Sr", "4e", 0, 0.095, 0.25], ["C", "8f", 0.1182, 0.3594, 0.8957], ["N", "8f", 0.0592, 0.2187, 0.9467], ["S", "8f", 0.2012, 0.4502, 0.3228]], "relaxed_in": "r²SCAN", "starting_structure": "a measured one from the Crystallography Open Database"}, "ground_state": {"method": "r²SCAN", "program": "our DFT code", "energy_above_hull_meV_per_atom": 144, "magnetic_order": "none"}, "notes_on_the_results": {"notes": ["VASP then ran HSE06 on three of the defect's structures and on the perfect cell, with the atoms held. Those are the states that were stable in r²SCAN or might become so, and the hybrid hasn't tested any other charge. The valence-band top is the perfect cell's highest level, moved by r²SCAN's step from its k-point to the true top, and the gap of 5.0 eV is HSE06's by our DFT code.", "As the Fermi level rises through the gap, the defect's charge goes from +1 to −1. (+1/−1) lies 1.66 eV above the valence-band top and 3.35 eV below the conduction-band bottom. It takes more than one electron at once (negative U), and there the charge 0 lies 0.49 eV higher.", "Counting from the valence-band top, the study from r²SCAN's energies, in the same gap, has (+1/−1) at 1.55 eV.", "At a charge of +1, it has 1 C at 1.60 Å, where S had 1 C at 1.62 Å, and lies 0.4 Å off the site. At a charge of −1, it has 3 Sr at 2.89 to 3.29 Å, 2 C at 2.99 to 3.21 Å, 3 N at 3.12 to 3.42 Å and 1 S at 3.49 Å, where S had 2 C at 1.62 to 3.27 Å and 1 N at 3.45 Å, and lies 1.2 Å off the site, and one C atom has moved 0.8 Å off its site.", "HSE06 often makes so wide a gap too narrow, by a few tenths of an eV or, in the widest, by over 2 eV, so levels may lie further from one edge or both than is given, and one just inside the true gap may be missed."], "on_the_method": {"known_error": "Twenty donors' levels were 0.13 eV from measured ones on average, but the eight deeper than 0.1 eV were 0.3 off and the worst 1.2."}}, "run_times": {"this_property": ["Our DFT code, r²SCAN single point (14 atoms, 45 k-points): 9 s on 4 vCPUs (AMD EPYC).", "Our DFT code, HSE06 single point with band energies (14 atoms, 24 k-points, bands at 8 k-points): 95 s on 16 vCPUs (AMD EPYC).", "Our DFT code, r²SCAN single point with band energies (14 atoms, 75 k-points, bands at 4 k-points): 10 s on 4 vCPUs (AMD EPYC).", "Our DFT code, r²SCAN DFPT Γ-point phonons, permittivity and Born charges with their ground state (14 atoms, 45 k-points, further k-points of its own for the field's response): 19 s on 16 vCPUs (AMD EPYC).", "pydefect, finite-size charge corrections, 12 runs: 2 s each on 4 vCPUs, summing to 24 s.", "Its runs, timed or not, include those on the perfect crystal, and the semilocal search for the defect's structures."]}}